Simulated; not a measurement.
{"formula": "Cs2Mg3ScF12", "space_group": "R-3m", "property": "plasma frequency and Fermi velocity", "method": {"name": "r²SCAN", "program": "The DFT code and BoltzTraP2 26.3.1", "known_error": "In our tests on 28 metals, its plasma frequencies missed the measured ones by 13% in the median and were mostly too high, most of all in the magnets Fe and FeSn, at 1.7 and 2.6 times the measured."}, "notes": ["BoltzTraP2 interpolated the bands from 198 irreducible k-points. The sums over the Fermi surface are at 300 K, without spin–orbit coupling. The plasma frequency is Drude's, unscreened. All electrons are taken to have one mean free path λ, which isn't calculated. Correlations that make electrons heavier are left out.", "These are the figures of the magnetic order that is given, and can change much with that order.", "The remaining notes are on the crystal's structure and ground state.", "r²SCAN can give a metal moments that are too large, or that the real one lacks, and can choose the wrong order."], "caution": "Some of these results are doubtful; see the notes after them.", "values": {"plasma_frequency_eV": 0.66, "rms_fermi_velocity_1e5_m_per_s": 0.7, "resistivity_times_mean_free_path_1e-16_ohm_m2": 82.2, "lowest_plasma_frequency_eV": 0.14, "highest_plasma_frequency_eV": 0.8, "resistivity_times_mean_free_path_along_best_axis_1e-16_ohm_m2": 55.9, "resistivity_times_mean_free_path_along_worst_axis_1e-16_ohm_m2": null, "spin_polarisation_of_current_percent": -100}, "structure": {"cell": {"a": 7.348, "c": 18.318}, "sites": [["Cs", "6c", 0, 0, 0.3774], ["Mg", "9d", 0.5, 0, 0.5], ["Sc", "3a", 0, 0, 0], ["F", "18h", 0.1278, 0.8722, 0.1878], ["F", "18h", 0.1309, 0.8691, 0.9386]], "relaxed_in": "r²SCAN", "starting_structure": "a calculated one from the Alexandria database"}, "ground_state": {"method": "r²SCAN", "program": "dft", "energy_above_hull_meV_per_atom": 30, "magnetic_order": "ferromagnetic", "kind_of_order_is_decided_in_this_method": false}, "notes_on_the_results": {"notes": ["The plasma frequency is 0.80 eV in the ab plane and 0.14 along c, with a root mean square of 0.66.", "The resistivity times λ is 55.9 × 10⁻¹⁶ Ω m² in the ab plane and 1300 along c, with a harmonic mean of 82.2. A product of over 999 isn't given as a value, since it is only rough, and the k-mesh's noise can make it far too low.", "The mean plasma frequency is 0.00 eV for the majority spin and 0.66 eV for the minority spin, which add in squares. In these sums the two spins have 0.00 and 0.54 states per eV and atom. With one relaxation time, the current's spin polarisation is 100%, in favour of the minority spin.", "A plasma frequency under 0.2 eV may be mostly the k-mesh's noise.", "The remaining notes are on the crystal's structure and ground state.", "The magnetic order is undecided, since a rougher run with opposed spins, which are slight within the atomic spheres, ended near or below parallel spins and wasn't followed up.", "The ground state's Fermi level lies about 0.1 eV below a gap of about 7.5 eV, with 1 hole between them for every 18 atoms. The crystal's carriers and moments are those of holes in its anions' p bands. A functional without exact exchange spreads such holes too far, and so can a hybrid on the same symmetric structure. A real crystal would probably trap them, on single anions or in bonds between two, and not be a magnetic metal."]}, "run_times": {"this_property": ["r²SCAN single point with band energies, 5 runs (18 atoms, 400 k-points, spin-polarised): from 15 s (bands at 85 k-points) to 63 s (bands at 320 k-points) on 16 vCPUs, summing to 3.1 min.", "BoltzTraP2, band interpolation and Boltzmann transport, 3 runs (18 atoms, 14 bands): from 5 s (40 irreducible k-points) to 5 s (198 irreducible k-points) on 4 vCPUs (AMD EPYC), summing to 15 s.", "Together these used 51 vCPU-minutes."]}}